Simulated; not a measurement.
{"formula": "NH4FePO4·H2O", "space_group": "Pc", "property": "dielectric response", "method": {"name": "r²SCAN+U+rVV10 (U = 2.5 eV on Fe) finite displacements for the vibrations and the Born charges, by forces and Berry phases, and HSE06 perturbation theory for the electronic permittivity, at 0 K, in its magnetic order", "program": "dft", "known_error": "In our tests of this method on magnetic insulators in which HSE06 gave a value, most of them with a U, the electronic permittivity was typically 5% from the measured one (12 crystals, whose mean errors reached 10%), and the static one typically 7% (15, many measured at room temperature, whose mean errors reached 21%), but no tested crystal was molecular or hydrogen-bonded or was made of layers or chains."}, "notes": ["Perturbation theory here doesn't take r²SCAN with spin, so the electronic permittivity is HSE06's, on the same structure.", "Harmonic stretches of bonds to H lie several per cent above the real ones.", "Any group that turns in the real crystal, and would add to the static permittivity, is held here in one orientation.", "The indices and the reflectance, at normal incidence, hold well below the gap and above the vibrations, and the polarisability is by Clausius and Mossotti's relation. A single permittivity is a mean over directions, and the single index and the reflectance follow from the mean electronic permittivity. The principal indices are listed lowest first, and the birefringence is their spread.", "Tensors have x along a and y in the plane of a and b, and a Born tensor is that of the atom at its site's listed position, with a row for each direction of the field. An element's sites are numbered in the structure's order.", "The listed frequencies are harmonic, at Γ and transverse, with each degenerate set given once. Stability away from Γ wasn't calculated.", "The static permittivity is for a cell that keeps its shape, so it leaves out any part from a piezoelectric strain.", "The remaining notes are on the crystal's structure and ground state.", "In our tests on oxides, the gap in r²SCAN with a U missed measured ones by 0.5 eV on average, and was about as often too wide as too narrow.", "r²SCAN+U+rVV10 can choose the wrong magnetic order, or give one to a crystal that really has none.", "With a U, an order of the d orbitals can distort a crystal far more than it really does."], "caution": "The crystal's structure or ground state is in some doubt; see the notes after the results.", "values": {"static_permittivity": 7.27, "electronic_permittivity": 2.62, "ionic_permittivity": 4.64, "refractive_index": 1.62, "principal_refractive_indices": [1.593, 1.619, 1.644], "birefringence": 0.05, "reflectance_below_the_gap": 0.056, "electronic_polarisability_Å3_per_formula_unit": 9.88, "static_permittivity_tensor": [[7.18, 0, -0.54], [0, 6.28, 0], [-0.54, 0, 8.34]], "electronic_permittivity_tensor": [[2.67, 0, -0.04], [0, 2.54, 0], [-0.04, 0, 2.65]], "born_charges_e": [{"site": "N", "mean": -0.85, "tensor": [[-0.95, -0.01, -0.05], [0.05, -0.83, 0.21], [-0.04, 0.16, -0.77]]}, {"site": "H1", "mean": 0.41, "tensor": [[0.26, 0.02, 0.02], [0.01, 0.44, 0.16], [0.02, 0.15, 0.55]]}, {"site": "H2", "mean": 0.61, "tensor": [[0.93, 0.46, 0.05], [0.61, 0.67, 0.04], [0.06, 0.04, 0.22]]}, {"site": "H3", "mean": 0.54, "tensor": [[0.42, 0, -0.12], [0, 0.35, -0.06], [-0.04, -0.05, 0.86]]}, {"site": "H4", "mean": 0.61, "tensor": [[0.77, -0.12, -0.34], [-0.05, 0.36, 0.08], [-0.35, 0.12, 0.7]]}, {"site": "H5", "mean": 0.57, "tensor": [[0.24, -0.03, 0.09], [-0.03, 0.43, -0.47], [0.07, -0.33, 1.05]]}, {"site": "H6", "mean": 0.61, "tensor": [[0.97, -0.45, -0.05], [-0.56, 0.64, 0.04], [-0.05, 0.04, 0.23]]}, {"site": "Fe", "mean": 2.22, "tensor": [[2.36, -0.05, -0.11], [-0.17, 1.94, 0.13], [-0.1, 0.13, 2.37]]}, {"site": "P", "mean": 3.43, "tensor": [[3.41, 0.19, -0.03], [-0.02, 3.61, 0.04], [-0.1, -0.06, 3.27]]}, {"site": "O1", "mean": -1.66, "tensor": [[-2.41, 0.45, 0.11], [0.39, -1.32, 0.03], [0.15, 0.05, -1.26]]}, {"site": "O2", "mean": -1.78, "tensor": [[-1.64, -0.18, 0.2], [-0.12, -1.38, 0.31], [0.27, 0.4, -2.31]]}, {"site": "O3", "mean": -1.86, "tensor": [[-1.64, 0.17, -0.05], [0.25, -2.49, 0.21], [-0.06, 0.14, -1.44]]}, {"site": "O4", "mean": -1.07, "tensor": [[-1.05, -0.17, 0.28], [-0.14, -0.94, -0.03], [0.19, -0.05, -1.24]]}, {"site": "O5", "mean": -1.8, "tensor": [[-1.68, -0.4, 0], [-0.29, -1.49, -0.44], [-0.02, -0.52, -2.23]]}], "infrared_active_frequencies_cm-1": [89, 98, 117, 121, 127, 138, 143, 153, 172, 175, 181, 184, 188, 198, 200, 222, 224, 230, 237, 249, 255, 264, 278, 283, 298, 300, 316, 364, 412, 412, 424, 434, 439, 460, 470, 472, 487, 520, 541, 545, 555, 562, 581, 619, 640, 788, 798, 839, 844, 912, 924, 945, 960, 1017, 1048, 1078, 1104, 1424, 1470, 1471, 1472, 1523, 1565, 1589, 1593, 1713, 1723, 1741, 1802, 2982, 2987, 3030, 3057, 3104, 3132, 3435, 3438, 3456, 3461, 3544, 3545], "permittivity_that_each_adds": [0.08, 0.01, 0.3, 0.01, 0.03, 0.0, 0.0, 0.41, 0.04, 0.07, 0.38, 0.1, 0.26, 0.07, 0.05, 0.24, 0.19, 0.38, 0.0, 0.43, 0.01, 0.11, 0.12, 0.02, 0.0, 0.09, 0.13, 0.03, 0.03, 0.0, 0.05, 0.01, 0.03, 0.04, 0.13, 0.0, 0.0, 0.0, 0.02, 0.04, 0.02, 0.0, 0.0, 0.07, 0.01, 0.05, 0.01, 0.0, 0.01, 0.11, 0.02, 0.05, 0.0, 0.11, 0.09, 0.01, 0.02, 0.0, 0.0, 0.01, 0.01, 0.01, 0.0, 0.01, 0.0, 0.0, 0.0, 0.0, 0.0, 0.03, 0.0, 0.01, 0.0, 0.01, 0.02, 0.01, 0.0, 0.01, 0.0, 0.01, 0.0], "other_optical_frequencies_cm-1": [], "highest_polar_longitudinal_frequency_cm-1": 3568}, "structure": {"cell": {"a": 4.783, "b": 8.753, "c": 7.186, "beta": 128.32}, "sites": [["N", "2a", 0, 0.0298, 0], ["H", "2a", 0.1129, 0.1113, 0.1294], ["H", "2a", 0.1993, 0.0323, 0.5151], ["H", "2a", 0.3421, 0.2915, 0.8522], ["H", "2a", 0.5227, 0.3069, 0.1232], ["H", "2a", 0.8352, 0.0808, 0.8338], ["H", "2a", 0.8423, 0.0421, 0.5157], ["Fe", "2a", 0.8782, 0.4777, 0.0147], ["P", "2a", 0.4434, 0.3018, 0.513], ["O", "2a", 0.1393, 0.3256, 0.5245], ["O", "2a", 0.3616, 0.3711, 0.2849], ["O", "2a", 0.5257, 0.1306, 0.5294], ["O", "2a", 0.5702, 0.2847, 0.0113], ["O", "2a", 0.7869, 0.3891, 0.7205]], "relaxed_in": "r²SCAN+U+rVV10 (U = 2.5 eV on Fe)", "starting_structure": "a calculated one from the Materials Project"}, "ground_state": {"method": "r²SCAN+U+rVV10", "program": "dft", "energy_above_hull_meV_per_atom": 0, "magnetic_order": "antiferromagnetic"}, "notes_on_the_results": {"notes": ["Light that passes straight through the layers has indices of 1.619 and 1.644, which differ by 0.024.", "For a field straight across the layers the static permittivity is 6.28. Of the 4.64 that the ions add to the mean permittivity, 0.43 comes from the vibration at 249 cm⁻¹ (kinetic energy 64% O, 13% Fe and 11% H), 0.41 from that at 153 cm⁻¹ (37% N, 32% O and 21% H) and 0.38 from that at 230 cm⁻¹ (51% O, 20% N and 13% H). The lowest vibration that adds 0.1 or more is at 117 cm⁻¹ (39% O, 35% N, 15% Fe and 11% H), and adds 0.30. The polar vibrations' mean frequency, weighted by what each adds and taken over inverse squares, is 211 cm⁻¹. That leaves out those under 117 cm⁻¹, which together add only 0.09.", "The lowest optical vibration's kinetic energy is 68% O and 22% N, and the highest one's 94% H.", "A comparison in PBEsol, with a U of 3.5 eV on Fe, without dispersion forces, on the crystal relaxed again, gave no result. The electrons, or their response, did not reach self-consistency. That relaxation, and any run in PBEsol with phonons or Berry phases, count in this record's times, but not in its values.", "The remaining notes are on the crystal's structure and ground state.", "The crystal's relaxation began in space group Pmn2_1 with 28 atoms in the primitive cell, and didn't keep that symmetry.", "The lowest calculated mixture of competing phases rests on the fitted energy of Fe, with which that metal's compounds are usually off by 0.1 eV for each of its atoms, and seldom by over 0.3. Alloys and other metal-rich compounds of Fe are left out in r²SCAN+U+rVV10, and one of them might lower the mixture."]}, "run_times": {"this_property": ["r²SCAN+U+rVV10 finite-difference Γ-point phonons with their ground state (56 atoms, 24 k-points, spin-polarised): 60 min on 16 vCPUs (AMD EPYC).", "r²SCAN+U+rVV10 single point with Berry-phase polarisation, 85 runs (56 atoms, 4×4×4 k-mesh, spin-polarised): 36 s to 3.2 min each on 16 vCPUs, summing to 2.2 h.", "HSE06 single point (56 atoms, 6 k-points, spin-polarised): 11 min on 16 vCPUs (Intel Xeon).", "HSE06 DFPT permittivity and Born charges with their ground state (56 atoms, 6 k-points, further k-points of its own for the field's response, spin-polarised): 5.6 min on 32 vCPUs (Intel Xeon).", "PBEsol+U single point, 2 runs (56 atoms, 24 k-points, spin-polarised): 14 to 25 s each on 16 vCPUs (AMD EPYC).", "PBEsol+U search for the lowest filling of the orbitals (56 atoms, 6 k-points, spin-polarised, light settings): 81 s on 4 vCPUs (AMD EPYC).", "PBEsol+U relaxation, 2 runs (56 atoms, spin-polarised): 52 s (90 k-points, 2 steps) and 58 s (24 k-points, 11 steps) on 16 vCPUs (AMD EPYC).", "PBEsol+U single point with band energies, 2 runs (56 atoms, 90 k-points, spin-polarised): 42 s (bands at 10 k-points) and 94 s (bands at 69 k-points) on 16 vCPUs (AMD EPYC).", "PBEsol+U DFPT Γ-point phonons, permittivity and Born charges with their ground state, with its SCF unconverged, 2 runs (56 atoms, 24 k-points, spin-polarised): 67 min to 2.9 h each on 16 vCPUs.", "Together these used 123 vCPU-hours."]}}